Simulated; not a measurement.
{"formula": "Ca4Pd7Au6", "space_group": "Im-3m", "property": "Mössbauer parameters", "of": {"nucleus": "197Au"}, "method": {"name": "r²SCAN", "program": "dft", "known_error": "Those of linear gold(I) were 11 to 38% too small, and those of square-planar gold(III) up to 1.9 mm/s off, most of all where the measured one is near zero."}, "notes": ["Spin–orbit coupling is left out, which can move the gradients at and beside Au. In our tests it moved some heavy elements' by next to nothing, and Bi's in Bi₂Se₃ by over half.", "The line was fitted to shifts from −1.47 to +2.45 mm/s, so one outside that range may be further off."], "structure": {"cell": {"a": 8.648}, "sites": [["Ca", "8c", 0.25, 0.25, 0.25], ["Pd", "2a", 0, 0, 0], ["Pd", "12d", 0.25, 0, 0.5], ["Au", "12e", 0.304, 0, 0]], "relaxed_in": "r²SCAN", "starting_structure": "a calculated one from the Alexandria database"}, "values": {"sites": {"Au": {"isomer_shift_mm_per_s": null, "quadrupole_splitting_mm_per_s": -2.05, "Vzz_1e21_V_per_m2": -19.3, "asymmetry": 0, "Vzz_axis": "along ⟨100⟩ (towards a neighbouring Pd)"}}}, "ground_state": {"method": "r²SCAN", "program": "dft", "energy_above_hull_meV_per_atom": 40, "magnetic_order": "none"}, "notes_on_the_results": {"notes": ["The parameters are for atoms at rest. Velocities are for the γ ray of 77.3 keV. The splitting has the sign of eQVzz, for the ground level's tabulated quadrupole moment Q of +547 mb (Stone, IAEA, INDC(NDS)-0833, 2021).", "At Au the isomer shift comes out as +3.68 mm/s.", "By Löwdin's projections in the DFT code, Au's d orbitals hold 9.72 electrons, and dxy + dx²−y² − (dxz + dyz)/2 − dz² is +0.01, with z along the axis of Vzz. These counts move charge from anions to cations, so they compare only between sites with like neighbours, and to about 0.03 electron. A positive imbalance makes Vzz more positive, but uneven p orbitals, which aren't counted, often outweigh it.", "The isomer shift is against a source in Pt, from the density at the nucleus by a straight line that is fitted to the measured shifts of 12 sites. It misses those by nearly a fifth of their range, so the shift isn't given as a value."]}, "run_times": {"this_property": ["r²SCAN single point with electric field gradients (17 atoms, 9×9×9 k-mesh): 76 s on 4 vCPUs (Intel Xeon).", "r²SCAN single point with electric field gradients on a coarser k-mesh as a check (17 atoms, 7×7×7 k-mesh): 21 s on 4 vCPUs (Intel Xeon).", "r²SCAN single point (17 atoms, 7×7×7 k-mesh): 38 s on 4 vCPUs (Intel Xeon).", "Together these used 9.0 vCPU-minutes."]}}